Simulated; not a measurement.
{"formula": "Cu2MgO4", "space_group": "I4_1/a", "property": "core-level binding energy in X-ray photoemission", "of": {"line": "Mg 2p3/2"}, "method": {"name": "HSE06 without the valence electrons' spin–orbit coupling, with a core electron taken out of one atom in a supercell of 112 atoms, and the valence electrons relaxed (ΔSCF)", "program": "dft", "known_error": "In our tests without moments, this calculation in HSE06 missed 25 measured lines of B to Ti by 0.45 eV on average, mostly on the low side."}, "notes": ["The hole leaves the supercell charged. The DFT code adds 0.23 eV for its periodic images, with the electrons' permittivity of 7.6 to 12.0 that it gives in r²SCAN.", "Counted from the valence band's top, an energy tells as much of that top as of the atom's charge, and a spectrum that is counted from the Fermi level would lie higher.", "The energies are the calculation's own, with no measured line to set their scale. In the supercell, the DFT code's search for a lower state of the electrons was off. Satellites, vibrations and surfaces are left out.", "The remaining notes are on the crystal's structure and ground state.", "In our tests on oxides and fluorides of Cu or Ag that is beyond divalent, the gap in r²SCAN was typically 45 to 65% narrower than HSE06's, which may itself be too wide."], "caution": "The crystal's structure or ground state is in some doubt; see the notes after the results.", "values": {"binding_energy_from_the_valence_band_top_eV": 47.0, "counted_from": "the valence band's top"}, "structure": {"origin_choice": 2, "cell": {"a": 5.368, "c": 9.313}, "sites": [["Cu", "8c", 0, 0, 0], ["Mg", "4b", 0, 0.25, 0.625], ["O", "16f", 0.1569, 0.0468, 0.8272]], "relaxed_in": "r²SCAN", "starting_structure": "a calculated one from the Materials Project"}, "ground_state": {"method": "r²SCAN", "program": "dft", "energy_above_hull_meV_per_atom": 12, "magnetic_order": "none"}, "notes_on_the_results": {"notes": ["The same calculation in plain r²SCAN gives 49.20 eV. Part of that difference is the core's own, and alike in all of the element's crystals.", "The energies include +0.05 eV, by which a finer search of the k-points moves their zero in the ground state's own functional.", "The remaining notes are on the crystal's structure and ground state.", "The crystal's relaxation moved far from the starting structure."]}, "run_times": {"this_property": ["HSE06 single point (14 atoms, 4×4×4 k-mesh): 14 s on 16 vCPUs (AMD EPYC).", "r²SCAN DFPT permittivity and Born charges with their ground state (14 atoms, 245 k-points, further k-points of its own for the field's response): 8 s on 16 vCPUs (AMD EPYC).", "pydefect, image-charge correction: 1 s on 4 vCPUs (AMD EPYC).", "HSE06 ΔSCF core-level binding energy from a ground state and a spin-polarised core-hole run (112 atoms, 2×2×2 k-mesh): 71 min on 32 vCPUs (AMD EPYC).", "r²SCAN single point (14 atoms, 4×4×4 k-mesh): 3 s on 4 vCPUs (AMD EPYC).", "r²SCAN ΔSCF core-level binding energy from a ground state and a spin-polarised core-hole run (112 atoms, 2×2×2 k-mesh): 2.2 min on 16 vCPUs (AMD EPYC).", "Together these used 39 vCPU-hours."]}}